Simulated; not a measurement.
{"formula": "K3ZnH5", "space_group": "I4/mcm", "property": "surface energy and band edges", "of": {"face": "(1 0 0)", "termination": "K, with 2 H at 0.40 Å beneath it as cut"}, "method": {"name": "r²SCAN on a slab, with HSE06 for the band edges that are marked so", "program": "dft", "known_error": "In our tests on ten faces, ionisation energies were on average 0.4 eV off in HSE06 and 0.8 in r²SCAN, and up to 1.1 and 1.7 too low (MgO), and seven faces' affinities 0.3 and 0.4 eV off on average, and up to 0.9 and 1.2; the surface energy is untested."}, "notes": ["The cut breaks 24.1 K–H (2.74 to 3.11 Å) bonds per nm², for the two new faces together.", "The slab is bare and stoichiometric. A learned potential (PET-OMat) chose its cut and starting positions, from which r²SCAN relaxed it, with its middle held. A reconstruction may have been missed.", "The remaining notes are on the crystal's structure and ground state.", "The gap in r²SCAN is typically 20 to 30% too narrow, by our tests."], "values": {"surface_energy_J_per_m2": 0.25, "ionisation_energy_eV": 3.86, "electron_affinity_eV": -0.31, "ionisation_energy_hse06_eV": 4.36, "electron_affinity_hse06_eV": -0.45, "tensile_surface_stress_averaged_over_directions_N_per_m": 0.1, "outer_atoms_move_out_from_slab_middle_A": {"K": -0.09}}, "structure": {"cell": {"a": 7.462, "c": 11.124}, "sites": [["K", "4a", 0, 0, 0.25], ["K", "8h", 0.179, 0.679, 0], ["Zn", "4b", 0, 0.5, 0.25], ["H", "4c", 0, 0, 0], ["H", "16l", 0.125, 0.625, 0.3379]], "relaxed_in": "r²SCAN", "starting_structure": "a measured one, of the deuterated compound, from the Crystallography Open Database", "slab": {"atoms": 90, "thickness_A": 18.7, "surface_cell": {"a": 7.46, "b": 11.12, "gamma": 90.0}}}, "ground_state": {"method": "r²SCAN", "program": "dft", "energy_above_hull_meV_per_atom": 0, "magnetic_order": "none"}, "notes_on_the_results": {"notes": ["The slab's lowest empty level lies 0.6 eV below the crystal's conduction band. It isn't counted as a state of the face, since it is bound by under 0.7 eV, if at all, and so probably spreads into the vacuum."]}, "run_times": {"this_property": ["The learned potential PET-OMat, first guess at the structure, which DFT may not use (18 atoms): 10 s on 4 vCPUs (AMD EPYC).", "The learned potential PET-OMat, screening and relaxations of candidate slabs, 3 runs (at most 128 atoms): from 2.1 min (1 face) to 7.9 min (12 faces) on 16 vCPUs (AMD EPYC), summing to 14 min.", "r²SCAN relaxation in a fixed cell, 8 runs (cell with vacuum): from 13 s (36 atoms, 9 k-points, 4 steps) to 50 s (108 atoms, 6 k-points, 4 steps) on 16 vCPUs (AMD EPYC), summing to 3.6 min.", "r²SCAN single point, 14 runs: from 8 s (36 atoms, 24 k-points) to 4.2 min (108 atoms, 32 k-points, cell with vacuum) on 16 vCPUs, summing to 9.4 min.", "r²SCAN single point, 6 runs: from 11 s (18 atoms, 45 k-points) to 39 s (54 atoms, 4 k-points, cell with vacuum) on 4 vCPUs (AMD EPYC), summing to 2.4 min.", "r²SCAN single point with band energies, 4 runs (cell with vacuum): from 31 s (54 atoms, 9 k-points, bands at 13 k-points) to 93 s (108 atoms, 6 k-points, bands at 17 k-points) on 16 vCPUs, summing to 3.5 min.", "r²SCAN single point with band energies, 2 runs (18 atoms, bands at 1 k-point): 6 s (16 k-points) and 6 s (3×3×3 k-mesh) on 4 vCPUs (AMD EPYC).", "HSE06 single point with band energies (18 atoms, 16 k-points, bands at 2 k-points): 11 s on 16 vCPUs (AMD EPYC).", "HSE06 single point, 4 runs (cell with vacuum): from 26 s (36 atoms, 4 k-points) to 60 s (54 atoms, 4 k-points) on 16 vCPUs (AMD EPYC), summing to 2.7 min.", "Together these used 9.1 vCPU-hours.", "These runs were for 5 cuts of its faces together."]}}